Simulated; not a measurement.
{"formula": "Sc5Ag", "space_group": "Cm", "property": "magnetic ground state among collinear orders", "method": {"name": "r²SCAN", "program": "dft", "known_error": "On metals with no moment on V to Ni or in an f shell in our tests, it told rightly whether a magnet has a net moment or is an antiferromagnet in 4 of 7, gave moments to 7 of 18 that have no magnetic order, and made weak magnets' moments several times too large. Its competing phases and elements may have used any of our builds. Put on one zero, their energies agreed within 0.13 meV per atom in nine of ten, but about one magnetic run in fifty ended in another state."}, "notes": ["The moments are spins alone, and a site's is that within a sphere whose radius is about 0.4 of its atom's shortest bond.", "A label such as Sc1 counts that element's sites, in the structure's order."], "caution": "Some of these results are doubtful; see the notes after them.", "structure": {"cell": {"a": 11.297, "b": 3.451, "c": 7.673, "beta": 111.21}, "sites": [["Sc", "2a", 0, 0, 0], ["Sc", "2a", -0.0232, 0, 0.5446], ["Sc", "2a", 0.2923, 0, 0.7092], ["Sc", "2a", 0.319, 0, 0.1693], ["Sc", "2a", 0.6422, 0, 0.3507], ["Ag", "2a", 0.6463, 0, 0.8566]], "relaxed_in": "r²SCAN", "starting_structure": "a calculated one from the Alexandria database"}, "values": {"magnetic_order": "antiferromagnetic", "kind_of_order_is_decided_in_this_method": true, "net_moment_μB_per_formula_unit": 0.0, "site_moments_μB": {"Sc1": [0.1, -0.1], "Sc2": [0.33, -0.33], "Sc3": [0.34, -0.34], "Sc4": [0.41, -0.41], "Sc5": [0.11, -0.11], "Ag": [0.04, -0.04]}, "list_of_orders": [{"order": "the ground state's order (spins opposed in all of the Sc2–Sc3 pairs at 3.29 Å, none at 3.32 Å and none of the Sc2–Sc4 pairs at 4.95 Å)", "energy_meV_per_magnetic_atom": -17.5}, {"order": "parallel spins", "energy_meV_per_magnetic_atom": 0}, {"order": "spins opposed in all of the Sc2–Sc4 pairs at 4.95 Å", "energy_meV_per_magnetic_atom": 6.2}]}, "ground_state": {"method": "r²SCAN", "program": "dft", "energy_above_hull_meV_per_atom": 62}, "notes_on_the_results": {"notes": ["By their coarse meshes of k-points, the list's energies can be several meV off.", "The crystal's relaxation moved far from the starting structure.", "Another structure of this formula, one from Alexandria in space group P4/mmm, lies 11 meV per atom below the crystal.", "Spins are opposed in all of the Sc2–Sc3 pairs at 3.29 Å and in none at 3.32 Å. DFT often gives a metal weak moments that the real one lacks, so this one's may not be real.", "This is the lowest state found from 45 collinear starts. The list's distances and energies, per magnetic atom, are from rougher runs with fewer k-points, on one structure close to the final one. With the two compared states relaxed and with the full k-points, this state lies 6.1 meV per magnetic atom below parallel spins. The atoms that count as magnetic here are 3/5 of the Sc."]}}